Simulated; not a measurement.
{"formula": "La2RhAuZn", "space_group": "P2_1/m", "property": "Mössbauer parameters", "of": {"nucleus": "197Au"}, "method": {"name": "r²SCAN", "program": "dft", "known_error": "Those of linear gold(I) were 11 to 38% too small, and those of square-planar gold(III) up to 1.9 mm/s off, most of all where the measured one is near zero."}, "notes": ["Spin–orbit coupling is left out, which can move the gradients at and beside Au. In our tests it moved some heavy elements' by next to nothing, and Bi's in Bi₂Se₃ by over half.", "Where the asymmetry is near 1, the signs and Vzz's axis say little.", "The line was fitted to shifts from −1.47 to +2.45 mm/s, so one outside that range may be further off."], "structure": {"cell": {"a": 7.785, "b": 4.226, "c": 7.738, "beta": 109.22}, "sites": [["La", "2e", 0.0412, 0.25, 0.2203], ["La", "2e", 0.6397, 0.25, 0.3652], ["Rh", "2e", 0.1081, 0.25, 0.6267], ["Au", "2e", 0.6672, 0.25, 0.8271], ["Zn", "2e", 0.3368, 0.25, 0.9509]], "relaxed_in": "r²SCAN", "starting_structure": "a calculated one from the Alexandria database"}, "values": {"sites": {"Au": {"isomer_shift_mm_per_s": null, "quadrupole_splitting_mm_per_s": -2.09, "Vzz_1e21_V_per_m2": -17.2, "asymmetry": 0.96, "Vzz_axis": "along c"}}}, "ground_state": {"method": "r²SCAN", "program": "dft", "energy_above_hull_meV_per_atom": 46, "magnetic_order": "none"}, "notes_on_the_results": {"notes": ["The parameters are for atoms at rest. Velocities are for the γ ray of 77.3 keV. The splitting has the sign of eQVzz, for the ground level's tabulated quadrupole moment Q of +547 mb (Stone, IAEA, INDC(NDS)-0833, 2021).", "At Au the isomer shift comes out as +6.43 mm/s.", "By Löwdin's projections in the DFT code, Au's d orbitals hold 9.65 electrons, and dxy + dx²−y² − (dxz + dyz)/2 − dz² is −0.02, with z along the axis of Vzz. These counts move charge from anions to cations, so they compare only between sites with like neighbours, and to about 0.03 electron. A positive imbalance makes Vzz more positive, but uneven p orbitals, which aren't counted, often outweigh it.", "The isomer shift is against a source in Pt, from the density at the nucleus by a straight line that is fitted to the measured shifts of 12 sites. It misses those by nearly a fifth of their range, so the shift isn't given as a value."]}, "run_times": {"this_property": ["r²SCAN single point with electric field gradients (10 atoms, 1,620 k-points): 62 s on 16 vCPUs (Intel Xeon).", "r²SCAN single point with electric field gradients on a coarser k-mesh as a check (10 atoms, 784 k-points): 2.0 min on 4 vCPUs (Intel Xeon).", "r²SCAN single point (10 atoms, 384 k-points): 23 s on 16 vCPUs (AMD EPYC).", "Together these used 31 vCPU-minutes."]}}